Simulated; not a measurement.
{"formula": "K2EuF6", "space_group": "Immm", "property": "phonon spectrum", "method": {"name": "harmonic phonons by finite displacements in r²SCAN", "program": "The DFT code for the forces and phonopy 4.13 for the interpolation, with our own scripts for the force constants and sums", "known_error": "In our tests of r²SCAN on magnetic insulators, mostly with a U, the highest optical frequency at Γ, without any longitudinal shift, was typically 1% from the measured one and at worst 35% (17 crystals), and the entropy, which lacks the spins' part, up to 22% too low (4)."}, "notes": ["The force constants are from frozen waves at 5 distinct wavevectors, on a superlattice that is at least 8 Å across.", "On a superlattice under 10 Å across the displacements may be off by 5% or more, since it has few of the long waves on which they rest.", "The sums over the modes are given whether or not the crystal survives to each temperature, and leave out anharmonicity, thermal expansion and the spins' part.", "An instability between the calculated wavevectors could be missed, as could a weak one to a uniform strain.", "The Debye temperature is that of a Debye spectrum with the same mean frequency, and can lie far from the usual one, which rests on the sound waves.", "The dispersion's lines are in the reciprocal axes of the conventional cell, and run from Γ up to the wave that doubles the primitive cell. A point with * is interpolated, which is least sure for the lowest branches, and can make a real mode imaginary. On a superlattice under 10 Å across, a low mode with * can be off by half or more, as one was in our test of HfVGe. Without the LO–TO splitting, its longitudinal modes may be too low at ζ = 0, and any interpolated point is less sure.", "Wavevectors q are in the reciprocal axes of the conventional cell.", "The remaining notes are on the crystal's structure and ground state.", "r²SCAN puts Eu's filled 4f levels too high, which narrows the gap of a compound of divalent Eu or closes it, and its volume can be 5% too small. It also binds trivalent Eu too weakly, by about 0.6 eV for each Eu atom beyond its usual error, in our test against measurement.", "Beside the open 4f shell of trivalent Ce, Eu or Yb, the gap in r²SCAN usually opens at the 4f levels, and was 4 to 8 times too narrow in our tests on five oxides.", "r²SCAN can choose the wrong magnetic order, or give one to a crystal that really has none."], "caution": "Some of these results are doubtful; see the notes after them.", "values": {"has_imaginary_modes": false, "highest_frequency_cm-1": 409, "optical_frequencies_at_gamma_cm-1": [110, 121, 122, 125, 146, 146, 148, 155, 174, 201, 211, 212, 222, 226, 226, 234, 261, 304, 306, 326, 340, 356, 371, 402], "frequencies_at_zone_boundary_cm-1": {"q = (0, 0, 1)": [31, 46, 82, 84, 98, 127, 131, 139, 143, 147, 153, 170, 206, 211, 215, 224, 225, 237, 247, 260, 302, 306, 311, 350, 359, 402, 403], "q = (0, 1/2, 1/2)": [50, 65, 73, 79, 104, 104, 124, 140, 156, 161, 165, 179, 201, 213, 217, 226, 233, 237, 244, 254, 304, 305, 340, 355, 357, 379, 403], "q = (1/2, 1/2, 0)": [65, 82, 103, 105, 117, 127, 136, 141, 142, 158, 172, 172, 179, 187, 206, 232, 236, 243, 267, 284, 294, 294, 320, 344, 360, 367, 407], "q = (1/2, 0, 1/2)": [84, 93, 100, 110, 115, 129, 131, 137, 146, 152, 152, 153, 167, 183, 218, 222, 237, 253, 259, 278, 298, 312, 312, 352, 357, 372, 409]}, "dispersion_cm-1": {"(ζ, 0, 0)": {"ζ = 0": [0, 0, 0, 110, 121, 122, 125, 146, 146, 148, 155, 174, 201, 211, 212, 222, 226, 226, 234, 261, 304, 306, 326, 340, 356, 371, 402], "ζ = 1/2*": [83, 88, 100, 115, 123, 123, 127, 141, 143, 151, 155, 157, 165, 183, 215, 221, 241, 252, 259, 277, 303, 307, 312, 353, 357, 373, 409], "ζ = 1": [31, 46, 82, 84, 98, 127, 131, 139, 143, 147, 153, 170, 206, 211, 215, 224, 225, 237, 247, 260, 302, 306, 311, 350, 359, 402, 403]}, "(0, ζ, 0)": {"ζ = 0": [0, 0, 0, 110, 121, 122, 125, 146, 146, 148, 155, 174, 201, 211, 212, 222, 226, 226, 234, 261, 304, 306, 326, 340, 356, 371, 402], "ζ = 1/2*": [53, 64, 72, 73, 104, 105, 128, 140, 156, 156, 170, 179, 201, 213, 219, 225, 226, 242, 244, 254, 304, 305, 342, 347, 369, 372, 402], "ζ = 1": [31, 46, 82, 84, 98, 127, 131, 139, 143, 147, 153, 170, 206, 211, 215, 224, 225, 237, 247, 260, 302, 306, 311, 350, 359, 402, 403]}, "(0, 0, ζ)": {"ζ = 0": [0, 0, 0, 110, 121, 122, 125, 146, 146, 148, 155, 174, 201, 211, 212, 222, 226, 226, 234, 261, 304, 306, 326, 340, 356, 371, 402], "ζ = 1/2*": [22, 33, 58, 98, 103, 129, 132, 133, 144, 153, 154, 173, 203, 211, 214, 224, 225, 233, 239, 261, 303, 306, 317, 346, 357, 384, 406], "ζ = 1": [31, 46, 82, 84, 98, 127, 131, 139, 143, 147, 153, 170, 206, 211, 215, 224, 225, 237, 247, 260, 302, 306, 311, 350, 359, 402, 403]}}, "density_of_states": {"bin_width_cm-1": 25, "percent_of_modes": [0, 1, 5, 5, 10, 11, 13, 5, 7, 10, 4, 5, 6, 3, 8, 2, 3]}, "mean_frequency_cm-1": 211, "mean_frequency_by_element_cm-1": {"K": 141, "Eu": 147, "F": 244}, "debye_temperature_of_the_mean_frequency_K": 404, "widest_gap_cm-1": 0, "zero_point_energy_meV_per_atom": 39.2, "vibrational_free_energy_meV_per_atom": {"50 K": 39, "100 K": 36, "200 K": 21, "298 K": -4, "600 K": -123, "1000 K": -340}, "vibrational_entropy_J_per_K_mol_atoms": {"50 K": 2.4, "100 K": 8.6, "200 K": 20.3, "298 K": 28.9, "600 K": 45.4, "1000 K": 58.0}, "isochoric_heat_capacity_J_per_K_mol_atoms": {"50 K": 5.2, "100 K": 13.0, "200 K": 20.3, "298 K": 22.6, "600 K": 24.3, "1000 K": 24.7}, "isochoric_specific_heat_at_298_K_J_per_g_K": 0.591, "mean_on_site_force_constant_N_per_m": {"K": 50, "Eu": 278, "F": 77}, "rms_displacement_along_one_axis_at_298_K_Å": {"K": 0.12, "Eu": 0.088, "F": 0.124}, "rms_displacement_along_one_axis_at_0_K_Å": {"K": 0.058, "Eu": 0.034, "F": 0.068}, "rms_displacement_by_axis_at_298_K_Å": {"K": {"a": 0.124, "b": 0.113, "c": 0.122}, "Eu": {"a": 0.08, "b": 0.092, "c": 0.091}, "F": {"a": 0.123, "b": 0.122, "c": 0.128}}}, "structure": {"cell": {"a": 4.033, "b": 6.112, "c": 12.105}, "sites": [["K", "4i", 0, 0, 0.3354], ["Eu", "2a", 0, 0, 0], ["F", "4h", 0, 0.2986, 0.5], ["F", "8l", 0, 0.2203, 0.1411]], "relaxed_in": "r²SCAN", "starting_structure": "a guess, made by putting other elements into another crystal's structure, and relaxing or resizing it with learned potentials"}, "ground_state": {"method": "r²SCAN", "program": "dft", "energy_above_hull_meV_per_atom": 0, "magnetic_order": "ferromagnetic", "kind_of_order_is_decided_in_this_method": false}, "notes_on_the_results": {"notes": ["No Born charges could be had, so the LO–TO splitting is left out near Γ, and the top of each band of modes may be too low. So may the highest frequency, and any gap between the bands may be too wide or not be real.", "The zone's boundary is listed only where a wave doubles the cell. The softest mode there has 49% of its kinetic energy on Eu, 32% on F and 19% on K, and moves the atoms mostly along a.", "The spectrum has no gap wider than 6 cm⁻¹.", "The forces are those of its calculated ferromagnetic order at 0 K.", "The remaining notes are on the crystal's structure and ground state.", "Learned potentials relaxed some other structures of this formula and put them higher, and DFT didn't calculate them, so one may still be lower.", "Its Eu has a moment of about 6 μB, which marks it as trivalent, or nearly so. The real trivalent ion has no moment in its ground state, since its orbital moment, which is left out here, cancels its spin. r²SCAN also puts its one empty majority-spin 4f level at or just above the Fermi level, which closes any real gap or makes it far too narrow.", "The magnetic order is undecided, since the lowest states are too close to rank with confidence."]}, "run_times": {"this_property": ["r²SCAN single point (9 atoms, 384 k-points, spin-polarised): 53 s on 4 vCPUs (Intel Xeon).", "r²SCAN single point, 42 runs (spin-polarised): from 14 s (9 atoms, 384 k-points) to 2.1 min (18 atoms, 192 k-points) on 16 vCPUs, summing to 42 min.", "PBEsol+U single point, 5 runs (9 atoms, spin-polarised): from 5 s (45 k-points, light settings) to 22 s (648 k-points) on 4 vCPUs (Intel Xeon), summing to 50 s.", "PBEsol+U search for the lowest filling of the orbitals, 2 runs (9 atoms, 16 k-points, spin-polarised, light settings): 5 to 17 s each on 4 vCPUs (Intel Xeon).", "PBEsol+U relaxation (9 atoms, 243 k-points, spin-polarised, 6 steps): 20 s on 16 vCPUs (Intel Xeon).", "PBEsol+U single point with band energies, 2 runs (9 atoms, 648 k-points, spin-polarised): 10 s (bands at 8 k-points) and 16 s (bands at 249 k-points) on 16 vCPUs (Intel Xeon).", "phonopy, phonon spectrum and thermal properties from given force constants (9 atoms): 2 s on 4 vCPUs (Intel Xeon).", "phonopy, phonon density of states from given force constants (9 atoms): 1 s on 4 vCPUs (Intel Xeon).", "phonopy, phonon dispersion from given force constants (9 atoms): 1 s on 4 vCPUs (Intel Xeon).", "Together these used 12 vCPU-hours."]}}